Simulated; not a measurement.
{"formula": "Ba4BiAsO", "space_group": "Cmcm", "property": "phonon spectrum", "method": {"name": "harmonic phonons by finite displacements in r²SCAN+rVV10", "program": "Our DFT code for the forces and phonopy 4.13 for the interpolation, with our own scripts for the force constants and sums", "known_error": "In our tests of r²SCAN, 11 of 136 crystals with a measured structure had an imaginary mode, and in 7 crystals whose lowest mode was at 20i to 73i cm⁻¹, VASP's lay within 9 cm⁻¹ of it."}, "notes": ["The force constants are from frozen waves at 6 distinct wavevectors, on a superlattice that is at least 14 Å across.", "The LO–TO splitting is from Born charges and ε∞ found by perturbation theory in our DFT code with r²SCAN.", "The zone's boundary is listed only where a wave doubles the cell.", "The dispersion's lines are in the reciprocal axes of the conventional cell, and run from Γ up to the wave that doubles the primitive cell. A point with * is interpolated, which is least sure for the lowest branches, and can make a real mode imaginary. At ζ = 0 the longitudinal modes have their shift for that direction.", "A negative frequency is an imaginary one.", "Wavevectors q are in the reciprocal axes of the conventional cell. After ≡ comes the shortest equivalent one.", "The vibrations are calculated without spin–orbit coupling, which can shift them with such heavy atoms.", "The remaining notes are on the crystal's structure and ground state.", "The ground state's two gaps alone don't show whether spin–orbit coupling has inverted the bands.", "Without spin–orbit coupling, the gap in r²SCAN+rVV10 of a compound of Pb, Bi or Po can be far wider than the real one, as it is in PbTe and Bi₂Te₃.", "With spin–orbit coupling a gap in r²SCAN+rVV10 is usually too narrow, unless the bands are inverted, so it needn't be nearer the real one than the gap without."], "caution": "Some of these results are doubtful; see the notes after them.", "structure": {"cell": {"a": 7.333, "b": 18.042, "c": 7.379}, "sites": [["Ba", "4c", 0, 0.0649, 0.25], ["Ba", "4c", 0, 0.4143, 0.25], ["Ba", "8d", 0.25, 0.25, 0], ["Bi", "4c", 0, 0.6089, 0.25], ["As", "4c", 0, 0.8825, 0.25], ["O", "4c", 0, 0.2635, 0.25]], "relaxed_in": "r²SCAN+rVV10", "starting_structure": "a calculated one from the Alexandria database"}, "values": {"has_imaginary_modes": true, "most_imaginary_frequency_cm-1": -24, "most_imaginary_at": "Γ", "highest_frequency_cm-1": 368, "optical_frequencies_at_gamma_cm-1": [-24, 14, 25, 45, 45, 51, 52, 52, 53, 54, 54, 61, 64, 66, 71, 74, 74, 75, 80, 84, 84, 86, 88, 89, 93, 100, 104, 107, 110, 111, 121, 129, 166, 176, 190, 225, 227, 366, 367], "frequencies_at_zone_boundary_cm-1": {"q = (1/2, 1/2, 0)": [-15, 29, 29, 31, 40, 40, 45, 45, 53, 55, 59, 60, 61, 62, 63, 63, 72, 74, 74, 77, 83, 85, 85, 85, 87, 94, 97, 100, 101, 102, 109, 113, 122, 126, 142, 142, 172, 180, 305, 305, 327, 327], "q = (1, 0, 0) ≡ (0, 1, 0)": [8, 12, 13, 14, 26, 38, 39, 47, 51, 52, 54, 56, 56, 59, 59, 64, 64, 69, 74, 76, 78, 78, 78, 81, 82, 87, 90, 92, 105, 105, 108, 112, 115, 121, 139, 170, 195, 201, 226, 227, 366, 366], "q = (1, 0, 1/2) ≡ (0, 1, 1/2)": [17, 17, 27, 27, 44, 44, 45, 45, 51, 51, 59, 59, 65, 65, 66, 66, 78, 78, 79, 79, 80, 80, 83, 83, 89, 89, 99, 99, 102, 102, 105, 105, 123, 123, 143, 143, 177, 177, 305, 305, 326, 326], "q = (0, 0, 1/2)": [24, 24, 33, 33, 37, 37, 37, 37, 55, 55, 62, 62, 63, 63, 66, 66, 69, 69, 80, 80, 80, 80, 86, 86, 91, 91, 99, 99, 101, 101, 112, 112, 121, 121, 143, 143, 171, 171, 305, 305, 329, 329], "q = (1/2, 1/2, 1/2)": [28, 28, 37, 37, 45, 45, 48, 48, 52, 52, 62, 62, 65, 65, 68, 68, 71, 71, 79, 79, 86, 86, 90, 90, 93, 93, 98, 98, 102, 102, 106, 106, 121, 121, 144, 144, 172, 172, 243, 243, 367, 367]}, "dispersion_cm-1": {"(ζ, 0, 0)": {"ζ = 0": [-24, 0, 0, 0, 14, 26, 45, 45, 51, 52, 52, 53, 54, 59, 61, 66, 68, 71, 74, 74, 75, 84, 84, 85, 86, 88, 89, 100, 104, 105, 110, 111, 121, 121, 129, 166, 176, 190, 225, 268, 366, 367], "ζ = 1/2*": [-16, 26, 33, 34, 37, 39, 47, 49, 53, 55, 58, 59, 60, 60, 62, 65, 68, 73, 75, 79, 82, 82, 86, 86, 87, 94, 98, 101, 103, 104, 109, 114, 122, 123, 142, 142, 175, 178, 305, 305, 325, 329], "ζ = 1": [8, 12, 13, 14, 26, 38, 39, 47, 51, 52, 54, 56, 56, 59, 59, 64, 64, 69, 74, 76, 78, 78, 78, 81, 82, 87, 90, 92, 105, 105, 108, 112, 115, 121, 139, 170, 195, 201, 226, 227, 366, 366]}, "(0, ζ, 0)": {"ζ = 0": [-24, 0, 0, 0, 14, 25, 45, 51, 52, 52, 53, 54, 54, 54, 61, 64, 66, 71, 74, 74, 75, 80, 84, 84, 87, 88, 89, 93, 102, 104, 107, 110, 121, 129, 144, 170, 190, 208, 225, 227, 366, 367], "ζ = 1/2*": [-18, 12, 14, 15, 19, 31, 44, 46, 49, 50, 52, 54, 57, 57, 63, 64, 65, 74, 74, 74, 78, 79, 80, 81, 83, 88, 89, 92, 102, 105, 107, 111, 120, 123, 142, 170, 193, 205, 226, 227, 366, 367], "ζ = 1": [8, 12, 13, 14, 26, 38, 39, 47, 51, 52, 54, 56, 56, 59, 59, 64, 64, 69, 74, 76, 78, 78, 78, 81, 82, 87, 90, 92, 105, 105, 108, 112, 115, 121, 139, 170, 195, 201, 226, 227, 366, 366]}, "(0, 0, ζ)": {"ζ = 0": [-12, 0, 0, 0, 14, 25, 45, 45, 51, 52, 52, 54, 54, 56, 64, 65, 66, 74, 74, 75, 79, 80, 84, 86, 88, 89, 93, 94, 100, 104, 107, 111, 121, 122, 129, 166, 176, 190, 227, 268, 366, 367], "ζ = 1/4*": [17, 19, 20, 22, 25, 38, 40, 43, 52, 53, 55, 56, 57, 60, 64, 67, 69, 74, 76, 79, 79, 80, 84, 85, 89, 91, 92, 98, 102, 107, 108, 112, 119, 124, 129, 161, 171, 182, 251, 290, 349, 358], "ζ = 1/2": [24, 24, 33, 33, 37, 37, 37, 37, 55, 55, 62, 62, 63, 63, 66, 66, 69, 69, 80, 80, 80, 80, 86, 86, 91, 91, 99, 99, 101, 101, 112, 112, 121, 121, 143, 143, 171, 171, 305, 305, 329, 329]}}, "density_of_states": {"bin_width_cm-1": 20, "percent_of_modes": [2, 10, 16, 21, 16, 11, 6, 2, 4, 1, 0, 1, 1, 1, 1, 1, 1, 2, 2], "percent_imaginary": 0.8}, "mean_frequency_cm-1": null, "zero_point_energy_meV_per_atom": null, "vibrational_entropy_J_per_K_mol_atoms": null, "isochoric_heat_capacity_J_per_K_mol_atoms": null}, "ground_state": {"method": "r²SCAN+rVV10", "program": "our DFT code", "energy_above_hull_meV_per_atom": 19, "magnetic_order": "none"}, "notes_on_the_results": {"notes": ["There are imaginary modes at 2 of the 6 wavevectors that were calculated. The lowest calculated mode is 24i cm⁻¹ at Γ. It has 87% of its kinetic energy on Ba and 12% on As, and moves the atoms mostly along c. Ba moves furthest. So the crystal would probably distort at 0 K, unless zero-point motion prevents it. Heat can make such a structure stable, which harmonic phonons can't show.", "The optical frequencies at Γ are without the shift of the longitudinal modes, which takes none above the highest.", "The sums over the modes don't count as values, since they need every mode to be real. With every imaginary mode, which is 0.8% of all, taken as a real one of the same size, the sums over the zone give a mean frequency of 102 cm⁻¹, a zero-point energy of 19.0 meV per atom, and at 298 K an entropy of 48.8 and a heat capacity of 24.2 J/(K·mol of atoms). The lowest gap in the spectrum runs from 208 to 225 cm⁻¹.", "The remaining notes are on the crystal's structure and ground state.", "The crystal lies 19 meV per atom above another structure of this formula, one from OQMD in space group I4mm."]}, "run_times": {"this_property": ["Our DFT code, r²SCAN+rVV10 single point, 63 runs: from 19 s (14 atoms, 128 k-points) to 3.6 min (28 atoms, 64 k-points) on 16 vCPUs, summing to 1.8 h.", "Our DFT code, r²SCAN DFPT permittivity and Born charges with their ground state (14 atoms, 75 k-points, 6×6×6 k-mesh for the density and further k-points of its own for the field's response): 2.0 min on 16 vCPUs (Intel Xeon).", "phonopy, phonon spectrum and thermal properties from given force constants (14 atoms): 3 s on 4 vCPUs (AMD EPYC).", "phonopy, phonon density of states from given force constants (14 atoms): 2 s on 4 vCPUs (AMD EPYC).", "phonopy, phonon dispersion from given force constants (14 atoms): 1 s on 4 vCPUs (AMD EPYC).", "Together these used 29 vCPU-hours."]}}